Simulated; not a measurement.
{"material": "amorphous SiO₂/largely crystalline HfO₂ with an oxide layer of 75% W and 25% Rb", "family": "dipole layers between amorphous silica and largely crystalline hafnia", "design": {"dopant": "W", "codopant": "Rb", "share": 25}, "added_cations_1e14_per_cm2": {"Rb": 1.81, "W": 5.44}, "method": "Learned potentials made this structure. NEP89 quenched the two films, and PET-MAD relaxed them, and then, with every mass set to 25 u, melted the middle of the stack at 5000 K, held it at 3200 K for 4.5 ps, cooled it to 1400 K in 9 ps and then to 100 K, and relaxed it. r²SCAN at 500 eV (PAW, Γ point, dipole correction) then relaxed it for up to 12 steps, towards 0.12 eV/Å. Atoms tagged 0 stayed where the potentials put them, and those tagged 2 moved as one body. The undoped stacks' and crystalline oxides' values were calculated beforehand in the DFT code, with the same PAW files. A threshold shift is the vacuum step of a blank, which is the same stack with a layer of HfO₂, less this stack's.", "check_against_measurements": "This method missed its check: for six elements, differences between mean shifts were 0.32 V off, where 0.25 was allowed and predicting no change gives 0.44. That supports a large change's direction, and not its size. The other quantities are unchecked. No measured shift was compared for Rb. No measured shift was compared for W.", "limits": "There is no silicon channel, gate metal or fixed charge, and the layer was put at the interface by hand. The potentials have no explicit long-range electrostatics. PET-MAD's energies favour large dipoles more than r²SCAN's do, so it probably exaggerates differences between layers. The slab's free faces can set its gap. The melt's height is fixed by an assumed volume for each oxide, which the added thickness mostly repeats.", "note": "This is one small glass. Its step scatters from glass to glass by 0.6 to 1.2 V, depending on the layer, so only the mean of many is a prediction. A state's shares are as the DFT code divides it among the atoms, and another division would give other shares.", "zero_of_the_shifts": "The blank only adds HfO₂ to HfO₂, which should shift nothing, yet its vacuum step lies 0.26 ± 0.05 V from that of the stack with no layer, for an unknown cause. So the zero of these shifts is unsure by about that much, and those from the blank were mostly more negative than the measured ones.", "threshold_shift_of_all_cells_V": {"mean": -0.943, "standard_error": 0.091, "cells": 125, "mean_from_the_stack_with_no_layer": -0.665}, "r2SCAN": {"vacuum_step_hafnia_less_silica_eV": 1.405, "slab_gap_eV": 3.092, "highest_filled_state_shares": {"Si": 0.0, "O": 0.95, "Hf": 0.05, "Rb": 0.0, "W": 0.0}, "lowest_empty_state_shares": {"Si": 0.01, "O": 0.41, "Hf": 0.06, "Rb": 0.0, "W": 0.52}, "threshold_shift_V": -1.801, "largest_force_left_eV_per_angstrom": 0.081, "dopants": {"Rb": {"effective_coordination_number": 7.46, "oxygen_bond_angstrom": 3.014, "share_of_its_oxygens_on_Si": 0.53, "share_of_its_oxygens_on_Hf": 0.41}, "W": {"effective_coordination_number": 4.26, "oxygen_bond_angstrom": 1.82, "share_of_its_oxygens_on_Si": 0.15, "share_of_its_oxygens_on_Hf": 0.63}}, "Si_O_Si_bridges": 45, "oxygens_on_one_Si": 6, "O_O_bonds": 0}, "structure_from_the_learned_potentials": {"cell_angstrom": [10.5, 10.5, 31.0], "elements": "Si O O Si Si Si Si O O Si Si O Si O O O O O O Si O O Si O O O O Si O Si O Si O O O O O O Si O O O Si O Si O Si Si O Si O Si Si O O Si O O O O O O O Si O Si O O O O O O O O O O Hf O O O O O O Hf Hf O Hf Hf Hf Hf O Hf O O Hf Hf Hf O O O O O O Hf Hf O O O O O O O Hf O O Hf O O O O O Hf O Hf O O O O O O O Hf O Hf O Hf Hf O O O Hf O Hf Hf Rb O Rb W O O O O W O O W O O O O W W O O O W O O O O O", "tags": "111001111100101010001101100110101000101010111000011100101001101101110101111211211211111112111211211121221121112122111221211122121221121121112211111111111111111111111111111", "positions_angstrom": [[10.312, 1.449, 12.733], [4.426, 4.408, 10.442], [3.468, 8.406, 11.905], [3.596, 3.694, 6.455], [5.059, 10.08, 8.275], [7.574, 4.783, 11.964], [3.654, 5.729, 10.921], [2.216, 9.355, 13.966], [9.368, 0.373, 11.937], [2.34, 9.477, 12.352], [6.963, 6.134, 8.042], [6.933, 4.547, 8.333], [9.895, 9.64, 10.999], [4.485, 0.013, 5.064], [6.92, 3.935, 13.133], [4.47, 0.942, 7.579], [1.177, 1.744, 11.893], [0.477, 1.61, 7.722], [4.698, 9.013, 7.127], [1.615, 8.083, 6.914], [3.624, 2.839, 12.586], [10.288, 5.812, 9.205], [4.222, 6.594, 6.408], [0.778, 4.437, 11.468], [7.72, 3.777, 10.651], [10.227, 4.294, 7.064], [6.672, 10.283, 8.441], [4.645, 8.445, 10.788], [3.2, 0.321, 12.048], [5.058, 1.201, 6.061], [9.061, 5.349, 12.261], [3.952, 9.093, 5.663], [10.013, 10.319, 9.538], [4.401, 7.62, 5.127], [2.312, 8.982, 5.704], [0.42, 6.954, 6.841], [0.146, 5.149, 16.623], [8.428, 6.353, 7.34], [4.287, 3.146, 9.462], [5.656, 6.439, 7.15], [0.904, 9.264, 11.597], [4.059, 3.789, 8.002], [2.772, 1.828, 11.663], [3.217, 2.107, 10.119], [7.156, 3.242, 9.236], [4.502, 2.638, 5.611], [7.608, 0.792, 7.542], [0.862, 3.185, 7.539], [8.03, 2.126, 8.414], [7.356, 7.619, 10.817], [9.611, 2.895, 12.793], [0.986, 5.005, 9.96], [9.959, 5.845, 7.58], [2.048, 3.235, 6.439], [8.787, 8.418, 11.005], [10.395, 0.1, 7.976], [7.092, 7.191, 9.279], [1.39, 3.783, 8.966], [3.802, 5.15, 5.806], [4.392, 9.589, 9.661], [6.181, 8.688, 11.32], [8.996, 0.065, 7.113], [3.464, 5.495, 12.531], [3.636, 4.186, 13.521], [0.916, 9.347, 7.715], [10.24, 4.382, 12.711], [5.758, 2.448, 9.532], [8.073, 5.306, 15.134], [6.688, 1.162, 6.226], [2.25, 5.98, 10.162], [2.917, 7.122, 7.322], [6.947, 6.279, 11.668], [9.459, 7.817, 19.256], [1.454, 3.607, 21.347], [6.605, 8.581, 22.044], [6.729, 0.348, 25.936], [6.579, 3.731, 15.21], [2.435, 4.033, 17.359], [8.659, 6.124, 24.295], [3.127, 2.397, 19.448], [8.129, 10.282, 15.016], [9.923, 4.084, 23.554], [3.029, 8.843, 16.94], [4.987, 8.98, 18.097], [5.597, 2.449, 19.195], [8.092, 5.318, 18.558], [10.075, 6.128, 18.526], [5.499, 5.243, 21.308], [0.176, 2.436, 22.59], [5.256, 5.924, 24.805], [8.955, 10.039, 20.887], [5.652, 2.339, 22.866], [9.492, 2.368, 20.956], [3.569, 9.516, 24.763], [9.282, 0.925, 19.507], [10.266, 6.03, 22.911], [7.595, 7.702, 23.589], [4.466, 3.325, 21.529], [10.494, 0.921, 14.221], [1.544, 6.279, 19.234], [6.641, 4.926, 25.779], [0.471, 2.381, 16.254], [0.361, 7.625, 24.059], [5.489, 9.967, 24.745], [1.994, 4.23, 19.518], [3.576, 9.295, 19.813], [7.403, 2.791, 23.846], [6.155, 6.177, 23.002], [6.991, 3.922, 21.468], [3.587, 7.845, 22.384], [1.981, 2.587, 23.68], [9.064, 7.702, 22.145], [2.733, 0.659, 23.508], [6.054, 7.995, 24.915], [6.08, 5.218, 16.703], [8.0, 8.231, 20.42], [3.373, 5.506, 20.963], [6.374, 0.38, 23.128], [4.615, 4.211, 23.782], [5.704, 2.688, 17.057], [3.502, 6.656, 25.307], [2.873, 4.175, 22.726], [6.388, 9.358, 19.572], [5.472, 9.995, 21.273], [8.537, 9.382, 24.207], [9.881, 0.916, 23.65], [3.274, 1.21, 15.924], [8.894, 2.511, 25.885], [1.067, 8.28, 21.439], [1.83, 5.75, 23.273], [4.449, 1.402, 24.332], [2.403, 0.669, 20.098], [9.63, 5.47, 21.039], [8.171, 1.04, 24.766], [5.472, 4.502, 19.238], [10.26, 9.388, 22.824], [8.295, 4.167, 24.98], [0.699, 0.659, 19.156], [1.275, 0.802, 21.789], [3.755, 0.422, 21.841], [2.452, 7.783, 24.063], [1.448, 9.714, 23.811], [2.643, 7.536, 20.627], [8.544, 4.014, 20.191], [6.409, 7.799, 14.567], [4.57, 6.973, 18.64], [6.536, 1.15, 12.223], [6.224, 6.083, 18.248], [8.943, 0.586, 17.508], [9.336, 7.141, 16.786], [9.275, 7.577, 14.065], [5.766, 1.763, 14.763], [1.306, 3.873, 16.016], [4.883, 0.662, 18.261], [4.58, 6.914, 10.317], [1.741, 8.905, 15.706], [7.66, 2.393, 19.112], [5.998, 1.365, 20.886], [0.392, 9.873, 16.219], [2.361, 3.85, 14.497], [9.55, 6.319, 15.213], [9.222, 0.889, 15.737], [5.41, 9.806, 16.212], [4.822, 4.427, 14.534], [6.658, 7.726, 17.574], [4.959, 1.098, 16.26], [0.058, 4.088, 19.037], [8.311, 2.423, 15.505], [6.672, 6.564, 20.224], [0.179, 4.911, 14.196], [1.158, 7.268, 15.488]]}, "structure_after_r2SCAN": {"cell_angstrom": [10.5, 10.5, 31.0], "elements": "Si O O Si Si Si Si O O Si Si O Si O O O O O O Si O O Si O O O O Si O Si O Si O O O O O O Si O O O Si O Si O Si Si O Si O Si Si O O Si O O O O O O O Si O Si O O O O O O O O O O Hf O O O O O O Hf Hf O Hf Hf Hf Hf O Hf O O Hf Hf Hf O O O O O O Hf Hf O O O O O O O Hf O O Hf O O O O O Hf O Hf O O O O O O O Hf O Hf O Hf Hf O O O Hf O Hf Hf Rb O Rb W O O O O W O O W O O O O W W O O O W O O O O O", "tags": "111001111100101010001101100110101000101010111000011100101001101101110101111211211211111112111211211121221121112122111221211122121221121121112211111111111111111111111111111", "positions_angstrom": [[10.308, 1.543, 12.703], [4.476, 4.49, 10.406], [3.497, 8.494, 11.943], [3.596, 3.694, 6.455], [5.059, 10.08, 8.275], [7.571, 4.841, 11.918], [3.648, 5.794, 10.852], [2.145, 9.582, 13.92], [9.397, 0.42, 11.927], [2.354, 9.579, 12.319], [6.963, 6.134, 8.042], [6.933, 4.547, 8.333], [9.91, 9.68, 10.998], [4.485, 0.013, 5.064], [6.916, 4.003, 13.079], [4.47, 0.942, 7.579], [1.176, 1.792, 11.863], [0.477, 1.61, 7.722], [4.698, 9.013, 7.127], [1.615, 8.083, 6.914], [3.572, 2.951, 12.57], [10.28, 5.819, 9.196], [4.222, 6.594, 6.408], [0.821, 4.519, 11.453], [7.744, 3.802, 10.626], [10.227, 4.294, 7.064], [6.672, 10.283, 8.441], [4.649, 8.51, 10.803], [3.231, 0.404, 11.981], [5.058, 1.201, 6.061], [9.065, 5.427, 12.138], [3.952, 9.093, 5.663], [10.013, 10.352, 9.53], [4.401, 7.62, 5.127], [2.312, 8.982, 5.704], [0.42, 6.954, 6.841], [0.073, 5.424, 16.529], [8.428, 6.353, 7.34], [4.31, 3.195, 9.474], [5.656, 6.439, 7.15], [0.936, 9.309, 11.54], [4.059, 3.789, 8.002], [2.768, 1.91, 11.65], [3.21, 2.192, 10.107], [7.164, 3.246, 9.239], [4.502, 2.638, 5.611], [7.608, 0.792, 7.542], [0.862, 3.185, 7.539], [8.03, 2.126, 8.414], [7.364, 7.665, 10.79], [9.602, 2.987, 12.69], [1.001, 5.031, 9.93], [9.959, 5.845, 7.58], [2.048, 3.235, 6.439], [8.798, 8.463, 10.965], [10.395, 0.1, 7.976], [7.091, 7.219, 9.252], [1.39, 3.783, 8.966], [3.802, 5.15, 5.806], [4.377, 9.63, 9.658], [6.197, 8.745, 11.287], [8.996, 0.065, 7.113], [3.369, 5.595, 12.435], [3.57, 4.325, 13.466], [0.916, 9.347, 7.715], [10.227, 4.477, 12.651], [5.762, 2.466, 9.541], [8.004, 5.496, 15.0], [6.688, 1.162, 6.226], [2.272, 6.008, 10.031], [2.917, 7.122, 7.322], [6.931, 6.329, 11.621], [9.226, 8.13, 19.104], [1.223, 3.96, 21.244], [6.386, 8.922, 21.918], [6.483, 0.704, 25.821], [6.491, 3.944, 15.172], [2.322, 4.298, 17.294], [8.413, 6.481, 24.181], [2.912, 2.694, 19.371], [8.054, 10.502, 14.896], [9.677, 4.44, 23.44], [2.866, 9.087, 16.862], [4.823, 9.262, 18.014], [5.382, 2.773, 19.063], [7.903, 5.617, 18.434], [9.891, 6.441, 18.421], [5.26, 5.6, 21.195], [-0.064, 2.796, 22.495], [5.011, 6.281, 24.69], [8.724, 10.376, 20.777], [5.41, 2.709, 22.752], [9.254, 2.717, 20.852], [3.324, 9.872, 24.649], [9.053, 1.268, 19.423], [10.019, 6.382, 22.813], [7.35, 8.059, 23.475], [4.211, 3.688, 21.424], [10.46, 1.106, 14.215], [1.334, 6.615, 19.113], [6.396, 5.282, 25.664], [0.342, 2.628, 16.24], [0.116, 7.982, 23.945], [5.243, 10.323, 24.63], [1.796, 4.562, 19.443], [3.378, 9.617, 19.682], [7.157, 3.147, 23.731], [5.907, 6.528, 22.875], [6.737, 4.256, 21.362], [3.357, 8.186, 22.273], [1.735, 2.944, 23.566], [8.835, 8.042, 22.033], [2.488, 1.016, 23.393], [5.809, 8.352, 24.801], [5.968, 5.525, 16.561], [7.797, 8.555, 20.306], [3.14, 5.864, 20.851], [6.129, 0.736, 23.013], [4.369, 4.568, 23.667], [5.518, 2.977, 16.915], [3.257, 7.012, 25.193], [2.631, 4.529, 22.636], [6.189, 9.702, 19.468], [5.252, 10.338, 21.172], [8.292, 9.738, 24.092], [9.636, 1.272, 23.536], [3.103, 1.443, 15.744], [8.648, 2.868, 25.77], [0.856, 8.68, 21.299], [1.584, 6.107, 23.158], [4.204, 1.758, 24.217], [2.171, 0.981, 20.011], [9.398, 5.817, 20.913], [7.925, 1.397, 24.651], [5.258, 4.824, 19.099], [10.013, 9.744, 22.74], [8.05, 4.524, 24.866], [0.464, 1.014, 19.075], [1.051, 1.186, 21.689], [3.516, 0.72, 21.734], [2.207, 8.14, 23.948], [1.202, 10.071, 23.697], [2.414, 7.89, 20.52], [8.305, 4.355, 20.107], [6.402, 8.05, 14.596], [4.398, 7.274, 18.506], [6.616, 1.231, 12.308], [6.067, 6.373, 18.126], [8.726, 0.813, 17.426], [9.176, 7.392, 16.608], [9.249, 7.723, 13.882], [5.66, 1.987, 14.675], [1.204, 4.1, 15.955], [4.683, 0.978, 18.107], [4.558, 7.001, 10.284], [1.587, 9.143, 15.641], [7.444, 2.733, 18.987], [5.738, 1.71, 20.755], [0.233, 10.087, 16.203], [2.32, 4.04, 14.469], [9.48, 6.508, 15.09], [9.115, 1.099, 15.686], [5.228, 10.058, 16.106], [4.797, 4.647, 14.396], [6.503, 8.031, 17.486], [4.78, 1.346, 16.143], [-0.134, 4.418, 18.937], [8.228, 2.636, 15.416], [6.484, 6.871, 20.101], [0.118, 5.035, 14.129], [1.044, 7.498, 15.381]]}, "run_times": ["melt and quench of 2 cells with the learned potential PET-MAD, 64 runs (171 atoms): 2,789 to 5,677 s each on 4 vCPUs (AMD EPYC, Intel Xeon).", "r²SCAN relaxation, 128 runs (171 atoms): 146 to 1,477 s each on 16 vCPUs (AMD EPYC, Intel Xeon).", "HSE06 single point, 4 runs (171 atoms): 483 to 1,180 s each on 16 vCPUs (AMD EPYC, Intel Xeon)."]}